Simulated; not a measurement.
{"material": "amorphous TaYO₄ on SiGe₃", "family": "amorphous insulators on silicon, germanium and other cubic channels", "design": {"channel": "SiGe3", "host": "Ta", "guest": "Y", "share": 0.5, "nitrogen": 0}, "what": "one periodic stack of amorphous TaYO₄ and SiGe₃(001), with two interfaces", "formula": "Ta19Y19Ge64O92Si24", "method": "A stack is periodic, with two abrupt interfaces on SiGe₃(001), and has no native oxide, interlayer, hydrogen or fixed charge. The insulator has just enough extra anions to take the electrons of the faces' cut bonds. The channel is an unstrained, ordered cell of eight atoms, and not a random alloy. The insulator was melted and quenched between the faces by the learned potential PET-MAD, with every mass set to 25 u, under restraints that keep the channel whole, its back bonds free of anions, the anions apart and the film unpolarised. Then r²SCAN relaxed it for up to about eight steps at one k-point, with the channel's inner planes held, and lined up the two sides by the potentials at their atoms. The insulator's edges are medians over 6 cells of the glass alone, which PET-MAD quenched and r²SCAN relaxed. They are from PBE0 with 1/ε∞ of exact exchange, in one snapshot of PET-MAD's zero-point and 300 K vibrations. The channel's edges are HSE06's at r²SCAN's lattice, with the valence edge raised as spin–orbit coupling raises r²SCAN's. The code is our DFT code, but for the channel's lattice and spin–orbit shift and the glass's ε∞, which are VASP's.", "check_against_measurements": {"summary": "This method failed its check, against internal photoemission from one group on 12 channels and photoemission from seven groups on silicon. Between channels, a change in the insulator's conduction edge over the channel's valence edge was 0.68 eV off (root mean square), where 0.5 was allowed and predicting no change gives 0.70. A change of insulator was 0.69 eV off for electrons, against 0.64, and 0.87 for holes, against 0.92. Without silica, both were about twice as far off as predicting no change. Against internal photoemission, the conduction edges of insulators other than silica lay 0.5 eV too low on silicon, on average, and 0.5 eV too high on germanium. Barriers for holes were 0.7 eV too high on average, and Al₂O₃'s and HfO₂'s on silicon 0.9 to 2.3 eV too high. Nine of the alloy channels weren't compared, SiGe among them. The channel's gap, which the barrier for electrons subtracts, is unchecked, as are the density, the permittivity and the bonds.", "properties": {}}, "caveats": ["The potential feels no long-range field, and it sets where the ions near the interface end up, and so the interface's dipole. Melting eight pairs again in r²SCAN moved their mean barriers by up to 0.7 eV, and the standard errors leave that out.", "A stack has a gap if r²SCAN gives it over 0.3 eV at its one k-point. The others are averaged in, and the mean is unsound if they are the majority.", "By our own rule, a cell is partly crystallised if its cations' strongest Bragg peak is over half a perfect crystal's. Glassy ones have 0.15 to 0.4 of it, and some lie between.", "The hybrid's gaps of these glasses can miss those of real films by about 2 eV either way. Silica's is 9.9 eV against a measured 8.9 (Afanas'ev and Stesmans, 2000)."], "this_stack": {"electron_barrier_ev": 1.929, "hole_barrier_ev": 3.182, "r2scan_gap_at_one_k_point_ev": 1.26}, "mean_of_all_stacks": {"electron_barrier_ev": 1.85, "hole_barrier_ev": 3.262, "percent_with_a_gap": 100.0}, "partly_crystallised": false, "strongest_bragg_peak_of_the_cations": 0.313, "mean_atom_of_the_channel_faces": {"bonds_to_insulator_anions": 2.0, "bonds_to_insulator_cations": 0.0, "bonds_along_the_face": 0.0, "share_with_under_four_bonds": 0.0}, "largest_force_left_ev_angstrom": 0.218, "quench_ps": 14.4, "structure_from_learned_potential": {"lattice_angstrom": [[11.229, 0.0, 0.0], [0.0, 11.229, 0.0], [0.0, 0.0, 31.301]], "sites_fractional": [["Ge", 0.0223, 0.0239, 0.4434], ["Ge", 0.2398, 0.2258, 0.4513], ["Ge", 0.9938, 0.4875, 0.4486], ["Ge", 0.2803, 0.7895, 0.4476], ["Ge", 0.4939, 0.9959, 0.4392], ["Ge", 0.7703, 0.2767, 0.4528], ["Ge", 0.5242, 0.5002, 0.4502], ["Ge", 0.7049, 0.7442, 0.4496], ["Ge", 0.3697, 0.1286, 0.3995], ["Ge", 0.3736, 0.6181, 0.4085], ["Ge", 0.8718, 0.1313, 0.404], ["Ge", 0.8687, 0.6336, 0.409], ["Si", 0.1344, 0.3751, 0.4057], ["Si", 0.1376, 0.8873, 0.4007], ["Si", 0.6392, 0.3824, 0.4021], ["Si", 0.6245, 0.8765, 0.3966], ["Si", 0.2526, 0.0034, 0.3556], ["Si", 0.2505, 0.5001, 0.3611], ["Si", 0.7528, 0.0025, 0.3587], ["Si", 0.7571, 0.5063, 0.3592], ["Ge", 0.0034, 0.2552, 0.3602], ["Ge", 0.0032, 0.7538, 0.3621], ["Ge", 0.5067, 0.2563, 0.36], ["Ge", 0.4946, 0.7453, 0.3589], ["Ge", 0.1264, 0.1236, 0.3139], ["Ge", 0.3736, 0.3764, 0.3139], ["Ge", 0.1264, 0.6236, 0.3139], ["Ge", 0.3736, 0.8764, 0.3139], ["Ge", 0.6264, 0.1236, 0.3139], ["Ge", 0.8736, 0.3764, 0.3139], ["Ge", 0.6264, 0.6236, 0.3139], ["Ge", 0.8736, 0.8764, 0.3139], ["Ge", 0.0014, 0.9986, 0.2681], ["Ge", 0.2486, 0.2514, 0.2681], ["Ge", 0.0014, 0.4986, 0.2681], ["Ge", 0.2486, 0.7514, 0.2681], ["Ge", 0.5014, 0.9986, 0.2681], ["Ge", 0.7486, 0.2514, 0.2681], ["Ge", 0.5014, 0.4986, 0.2681], ["Ge", 0.7486, 0.7514, 0.2681], ["Ge", 0.3736, 0.1236, 0.2232], ["Ge", 0.3736, 0.6236, 0.2232], ["Ge", 0.8736, 0.1236, 0.2232], ["Ge", 0.8736, 0.6236, 0.2232], ["Si", 0.1264, 0.3764, 0.2232], ["Si", 0.1264, 0.8764, 0.2232], ["Si", 0.6264, 0.3764, 0.2232], ["Si", 0.6264, 0.8764, 0.2232], ["Si", 0.2486, 0.9986, 0.1794], ["Si", 0.2486, 0.4986, 0.1794], ["Si", 0.7486, 0.9986, 0.1794], ["Si", 0.7486, 0.4986, 0.1794], ["Ge", 0.0014, 0.2514, 0.1794], ["Ge", 0.0014, 0.7514, 0.1794], ["Ge", 0.5014, 0.2514, 0.1794], ["Ge", 0.5014, 0.7514, 0.1794], ["Ge", 0.1264, 0.1236, 0.1345], ["Ge", 0.3736, 0.3764, 0.1345], ["Ge", 0.1264, 0.6236, 0.1345], ["Ge", 0.3736, 0.8764, 0.1345], ["Ge", 0.6264, 0.1236, 0.1345], ["Ge", 0.8736, 0.3764, 0.1345], ["Ge", 0.6264, 0.6236, 0.1345], ["Ge", 0.8736, 0.8764, 0.1345], ["Ge", 0.0005, 0.9994, 0.0864], ["Ge", 0.2524, 0.2478, 0.0913], ["Ge", 0.998, 0.5021, 0.0869], ["Ge", 0.2459, 0.7525, 0.0856], ["Ge", 0.503, 0.9966, 0.0876], ["Ge", 0.7491, 0.2518, 0.0853], ["Ge", 0.5016, 0.4945, 0.0891], ["Ge", 0.7525, 0.7495, 0.0877], ["Ge", 0.3703, 0.1203, 0.0455], ["Ge", 0.3681, 0.6108, 0.0448], ["Ge", 0.8701, 0.1196, 0.0393], ["Ge", 0.8674, 0.62, 0.0388], ["Si", 0.1325, 0.374, 0.0491], ["Si", 0.1247, 0.8796, 0.0383], ["Si", 0.6237, 0.379, 0.0408], ["Si", 0.6329, 0.8774, 0.0433], ["Si", 0.2338, 0.0251, 0.9976], ["Si", 0.2623, 0.4684, 0.0009], ["Si", 0.7606, 0.9817, 0.9937], ["Si", 0.7209, 0.5169, 0.9938], ["Ge", 0.0327, 0.2338, 0.0033], ["Ge", 0.9726, 0.7739, 0.9934], ["Ge", 0.4741, 0.2644, 0.0], ["Ge", 0.5214, 0.7203, 0.0076], ["O", 0.0158, 0.5455, 0.8898], ["O", 0.1596, 0.1014, 0.8687], ["O", 0.4991, 0.7834, 0.8793], ["Y", 0.2392, 0.6332, 0.6453], ["Y", 0.9657, 0.1278, 0.6421], ["Ta", 0.4142, 0.3434, 0.6209], ["Y", 0.6251, 0.142, 0.8995], ["O", 0.9879, 0.75, 0.5527], ["O", 0.57, 0.7906, 0.7971], ["O", 0.6989, 0.8388, 0.4925], ["Y", 0.3309, 0.1806, 0.9042], ["Ta", 0.8208, 0.977, 0.8353], ["O", 0.746, 0.5033, 0.7983], ["Ta", 0.0973, 0.4173, 0.9167], ["O", 0.4977, 0.3989, 0.4904], ["O", 0.4007, 0.8628, 0.7269], ["O", 0.6081, 0.4878, 0.874], ["Y", 0.7185, 0.4063, 0.6449], ["Ta", 0.8415, 0.4922, 0.7508], ["O", 0.3686, 0.269, 0.6739], ["O", 0.83, 0.3237, 0.7351], ["O", 0.5891, 0.2826, 0.7544], ["O", 0.31, 0.2279, 0.5014], ["O", 0.528, 0.4546, 0.6648], ["O", 0.8103, 0.8748, 0.7883], ["Y", 0.9328, 0.9433, 0.5487], ["O", 0.3441, 0.8509, 0.8147], ["O", 0.8072, 0.6383, 0.871], ["O", 0.4191, 0.707, 0.6324], ["O", 0.4261, 0.9974, 0.8842], ["O", 0.5408, 0.0657, 0.487], ["O", 0.2371, 0.8117, 0.8952], ["Ta", 0.7624, 0.7784, 0.6226], ["O", 0.9055, 0.6616, 0.7523], ["Ta", 0.2473, 0.1231, 0.6763], ["Ta", 0.089, 0.3852, 0.6247], ["O", 0.1437, 0.1311, 0.9811], ["O", 0.7932, 0.1074, 0.7801], ["O", 0.9067, 0.723, 0.6456], ["O", 0.3938, 0.0405, 0.6651], ["O", 0.78, 0.4532, 0.9539], ["O", 0.5663, 0.3528, 0.5922], ["Y", 0.1822, 0.167, 0.5523], ["Y", 0.1659, 0.906, 0.8365], ["O", 0.6761, 0.2305, 0.667], ["Ta", 0.0333, 0.8421, 0.6593], ["O", 0.4853, 0.5232, 0.7869], ["O", 0.0949, 0.3495, 0.563], ["O", 0.2849, 0.4482, 0.6177], ["Y", 0.4002, 0.6944, 0.7657], ["O", 0.989, 0.3265, 0.8719], ["Ta", 0.3778, 0.8576, 0.9178], ["O", 0.3578, 0.3699, 0.9839], ["O", 0.8925, 0.5045, 0.5601], ["O", 0.1437, 0.9696, 0.5549], ["O", 0.4314, 0.7711, 0.9647], ["O", 0.7112, 0.2782, 0.8635], ["O", 0.6983, 0.0434, 0.9545], ["O", 0.043, 0.7449, 0.8308], ["O", 0.0635, 0.5479, 0.6169], ["Y", 0.7635, 0.7955, 0.7302], ["O", 0.3659, 0.2275, 0.5828], ["O", 0.4077, 0.8775, 0.4635], ["O", 0.1583, 0.2064, 0.6284], ["Y", 0.6271, 0.6427, 0.842], ["O", 0.0107, 0.459, 0.7626], ["O", 0.0895, 0.1896, 0.7083], ["O", 0.9022, 0.3669, 0.471], ["Y", 0.5939, 0.0631, 0.6432], ["O", 0.2052, 0.646, 0.566], ["Ta", 0.4964, 0.9083, 0.8317], ["O", 0.1231, 0.8855, 0.7658], ["Y", 0.9866, 0.0441, 0.7478], ["Y", 0.5215, 0.2355, 0.5285], ["Ta", 0.5212, 0.6314, 0.6684], ["O", 0.9439, 0.9513, 0.4823], ["O", 0.1133, 0.716, 0.6964], ["O", 0.9959, 0.0112, 0.8173], ["O", 0.7607, 0.5258, 0.6998], ["O", 0.0023, 0.7416, 0.9386], ["O", 0.1804, 0.5097, 0.9603], ["Y", 0.4384, 0.4042, 0.7317], ["Y", 0.5654, 0.3532, 0.8269], ["O", 0.4763, 0.0386, 0.7916], ["O", 0.6961, 0.8825, 0.6613], ["O", 0.2259, 0.3449, 0.8935], ["O", 0.3067, 0.9886, 0.9543], ["O", 0.3776, 0.5868, 0.703], ["O", 0.1163, 0.1337, 0.4717], ["Ta", 0.0728, 0.7291, 0.7578], ["O", 0.6634, 0.6415, 0.6267], ["O", 0.0484, 0.223, 0.7894], ["O", 0.9594, 0.1387, 0.5676], ["O", 0.2068, 0.7845, 0.4969], ["O", 0.7279, 0.2528, 0.5069], ["O", 0.8614, 0.884, 0.9819], ["O", 0.6154, 0.6215, 0.4679], ["O", 0.9254, 0.3293, 0.6275], ["Ta", 0.0346, 0.595, 0.5534], ["O", 0.4676, 0.2253, 0.8621], ["O", 0.9445, 0.8744, 0.7117], ["O", 0.5796, 0.0728, 0.5757], ["O", 0.9316, 0.9395, 0.623], ["O", 0.6545, 0.9885, 0.8509], ["O", 0.0141, 0.3189, 0.9555], ["O", 0.0601, 0.5483, 0.495], ["Ta", 0.4384, 0.0155, 0.7339], ["O", 0.1627, 0.8067, 0.6204], ["Y", 0.7988, 0.4338, 0.8862], ["Ta", 0.7254, 0.1872, 0.7327], ["Ta", 0.954, 0.71, 0.8815], ["O", 0.1226, 0.4056, 0.6849], ["O", 0.8511, 0.1034, 0.6982], ["Ta", 0.2264, 0.8187, 0.5565], ["O", 0.6252, 0.6215, 0.9813], ["O", 0.5865, 0.712, 0.7142], ["O", 0.5993, 0.0503, 0.7166], ["O", 0.743, 0.8612, 0.5725], ["O", 0.8742, 0.865, 0.8753], ["O", 0.2631, 0.3582, 0.758], ["O", 0.4907, 0.2023, 0.9489], ["O", 0.2058, 0.6494, 0.7724], ["Ta", 0.0199, 0.1745, 0.8482], ["Ta", 0.1098, 0.3346, 0.7433], ["O", 0.876, 0.1132, 0.8714], ["Y", 0.8986, 0.3156, 0.5441], ["Y", 0.5646, 0.917, 0.5348], ["O", 0.2914, 0.1072, 0.7348], ["O", 0.3826, 0.8591, 0.5579], ["O", 0.1271, 0.9976, 0.67]]}, "structure_after_r2scan": {"lattice_angstrom": [[11.229, 0.0, 0.0], [0.0, 11.229, 0.0], [0.0, 0.0, 31.301]], "sites_fractional": [["Ge", 0.0247, 0.0196, 0.4442], ["Ge", 0.2384, 0.2252, 0.4494], ["Ge", 0.9877, 0.4767, 0.4475], ["Ge", 0.2775, 0.7845, 0.4468], ["Ge", 0.4875, 0.9914, 0.4402], ["Ge", 0.7668, 0.2727, 0.4493], ["Ge", 0.5288, 0.5066, 0.4523], ["Ge", 0.7109, 0.747, 0.4528], ["Ge", 0.3691, 0.1264, 0.3991], ["Ge", 0.3743, 0.6156, 0.4097], ["Ge", 0.8724, 0.125, 0.4042], ["Ge", 0.8686, 0.631, 0.4104], ["Si", 0.1315, 0.3734, 0.4051], ["Si", 0.1387, 0.886, 0.4006], ["Si", 0.637, 0.3871, 0.4024], ["Si", 0.6253, 0.8758, 0.3996], ["Si", 0.2519, 0.0022, 0.3549], ["Si", 0.2506, 0.4994, 0.3608], ["Si", 0.751, 0.9997, 0.3586], ["Si", 0.7567, 0.507, 0.3589], ["Ge", 0.0018, 0.2521, 0.3597], ["Ge", 0.0025, 0.7524, 0.362], ["Ge", 0.5069, 0.2571, 0.3598], ["Ge", 0.4956, 0.7456, 0.3599], ["Ge", 0.1264, 0.1236, 0.3139], ["Ge", 0.3736, 0.3764, 0.3139], ["Ge", 0.1264, 0.6236, 0.3139], ["Ge", 0.3736, 0.8764, 0.3139], ["Ge", 0.6264, 0.1236, 0.3139], ["Ge", 0.8736, 0.3764, 0.3139], ["Ge", 0.6264, 0.6236, 0.3139], ["Ge", 0.8736, 0.8764, 0.3139], ["Ge", 0.0014, 0.9986, 0.2681], ["Ge", 0.2486, 0.2514, 0.2681], ["Ge", 0.0014, 0.4986, 0.2681], ["Ge", 0.2486, 0.7514, 0.2681], ["Ge", 0.5014, 0.9986, 0.2681], ["Ge", 0.7486, 0.2514, 0.2681], ["Ge", 0.5014, 0.4986, 0.2681], ["Ge", 0.7486, 0.7514, 0.2681], ["Ge", 0.3736, 0.1236, 0.2232], ["Ge", 0.3736, 0.6236, 0.2232], ["Ge", 0.8736, 0.1236, 0.2232], ["Ge", 0.8736, 0.6236, 0.2232], ["Si", 0.1264, 0.3764, 0.2232], ["Si", 0.1264, 0.8764, 0.2232], ["Si", 0.6264, 0.3764, 0.2232], ["Si", 0.6264, 0.8764, 0.2232], ["Si", 0.2486, 0.9986, 0.1794], ["Si", 0.2486, 0.4986, 0.1794], ["Si", 0.7486, 0.9986, 0.1794], ["Si", 0.7486, 0.4986, 0.1794], ["Ge", 0.0014, 0.2514, 0.1794], ["Ge", 0.0014, 0.7514, 0.1794], ["Ge", 0.5014, 0.2514, 0.1794], ["Ge", 0.5014, 0.7514, 0.1794], ["Ge", 0.1264, 0.1236, 0.1345], ["Ge", 0.3736, 0.3764, 0.1345], ["Ge", 0.1264, 0.6236, 0.1345], ["Ge", 0.3736, 0.8764, 0.1345], ["Ge", 0.6264, 0.1236, 0.1345], ["Ge", 0.8736, 0.3764, 0.1345], ["Ge", 0.6264, 0.6236, 0.1345], ["Ge", 0.8736, 0.8764, 0.1345], ["Ge", 0.9984, 0.0004, 0.0868], ["Ge", 0.2531, 0.2472, 0.0917], ["Ge", 0.9951, 0.5042, 0.0877], ["Ge", 0.2451, 0.7523, 0.0863], ["Ge", 0.5017, 0.9971, 0.0884], ["Ge", 0.7458, 0.255, 0.086], ["Ge", 0.4994, 0.4947, 0.0886], ["Ge", 0.7501, 0.7503, 0.0878], ["Ge", 0.3714, 0.1206, 0.0448], ["Ge", 0.3635, 0.6103, 0.0443], ["Ge", 0.863, 0.1199, 0.0408], ["Ge", 0.8622, 0.6194, 0.0382], ["Si", 0.1294, 0.3743, 0.0511], ["Si", 0.1237, 0.88, 0.0388], ["Si", 0.6203, 0.3797, 0.039], ["Si", 0.6276, 0.8768, 0.0434], ["Si", 0.2274, 0.0306, 0.9992], ["Si", 0.2576, 0.4635, 0.0021], ["Si", 0.7549, 0.9821, 0.9951], ["Si", 0.7113, 0.5233, 0.9925], ["Ge", 0.0238, 0.2357, 0.0081], ["Ge", 0.9676, 0.7767, 0.9966], ["Ge", 0.4726, 0.2617, 0.9975], ["Ge", 0.5118, 0.7256, 0.0073], ["O", 0.0135, 0.534, 0.8924], ["O", 0.1414, 0.0903, 0.8645], ["O", 0.4806, 0.7882, 0.8863], ["Y", 0.2298, 0.6053, 0.6389], ["Y", 0.9471, 0.0938, 0.6342], ["Ta", 0.4104, 0.3039, 0.6214], ["Y", 0.6212, 0.1321, 0.8967], ["O", 0.9679, 0.7329, 0.5476], ["O", 0.5608, 0.7537, 0.8071], ["O", 0.7186, 0.8408, 0.4979], ["Y", 0.3264, 0.173, 0.8989], ["Ta", 0.8038, 0.952, 0.8344], ["O", 0.742, 0.4422, 0.7956], ["Ta", 0.0888, 0.4033, 0.9191], ["O", 0.5023, 0.4044, 0.4924], ["O", 0.3773, 0.8195, 0.7266], ["O", 0.602, 0.4913, 0.8696], ["Y", 0.7042, 0.3793, 0.6473], ["Ta", 0.8255, 0.4611, 0.7467], ["O", 0.347, 0.2241, 0.6721], ["O", 0.7847, 0.3132, 0.7149], ["O", 0.5633, 0.2484, 0.751], ["O", 0.3152, 0.2273, 0.4985], ["O", 0.5132, 0.4133, 0.6692], ["O", 0.7963, 0.8701, 0.7814], ["Y", 0.8733, 0.9125, 0.5425], ["O", 0.3295, 0.8162, 0.8146], ["O", 0.8113, 0.6172, 0.8708], ["O", 0.4134, 0.6743, 0.6337], ["O", 0.3932, 0.9875, 0.8765], ["O", 0.5315, 0.0561, 0.4892], ["O", 0.2157, 0.812, 0.8969], ["Ta", 0.7393, 0.7158, 0.6224], ["O", 0.8944, 0.6309, 0.7594], ["Ta", 0.2196, 0.0842, 0.6746], ["Ta", 0.079, 0.3486, 0.6212], ["O", 0.1321, 0.1331, 0.9856], ["O", 0.7766, 0.1005, 0.7686], ["O", 0.8984, 0.6774, 0.6335], ["O", 0.3496, 0.989, 0.6626], ["O", 0.7689, 0.4636, 0.9514], ["O", 0.558, 0.3325, 0.5918], ["Y", 0.193, 0.1436, 0.5471], ["Y", 0.1541, 0.8938, 0.8318], ["O", 0.6424, 0.1996, 0.6602], ["Ta", 0.0084, 0.8088, 0.6523], ["O", 0.449, 0.4733, 0.7819], ["O", 0.0796, 0.3011, 0.5601], ["O", 0.2834, 0.4107, 0.6161], ["Y", 0.3846, 0.6531, 0.7682], ["O", 0.979, 0.3053, 0.8758], ["Ta", 0.3531, 0.8632, 0.9194], ["O", 0.3565, 0.3695, 0.9855], ["O", 0.8842, 0.4824, 0.5579], ["O", 0.1304, 0.9597, 0.5569], ["O", 0.4107, 0.7836, 0.9683], ["O", 0.7022, 0.2727, 0.8652], ["O", 0.6916, 0.0409, 0.9552], ["O", 0.0392, 0.7391, 0.8383], ["O", 0.0627, 0.5119, 0.6117], ["Y", 0.7383, 0.7408, 0.7337], ["O", 0.3649, 0.1949, 0.58], ["O", 0.405, 0.8698, 0.4652], ["O", 0.1407, 0.1704, 0.6255], ["Y", 0.6259, 0.668, 0.8679], ["O", 0.9915, 0.4273, 0.7516], ["O", 0.0593, 0.1482, 0.7086], ["O", 0.8981, 0.3555, 0.4699], ["Y", 0.6473, 0.011, 0.6387], ["O", 0.1903, 0.6319, 0.5631], ["Ta", 0.4755, 0.8897, 0.8291], ["O", 0.0923, 0.858, 0.763], ["Y", 0.9409, 0.9974, 0.7422], ["Y", 0.5182, 0.2335, 0.5259], ["Ta", 0.4995, 0.5907, 0.6725], ["O", 0.9532, 0.9473, 0.4845], ["O", 0.0964, 0.6806, 0.6898], ["O", 0.9733, 0.9937, 0.8152], ["O", 0.7468, 0.5419, 0.7021], ["O", 0.9953, 0.7411, 0.9415], ["O", 0.1732, 0.4995, 0.9616], ["Y", 0.4035, 0.3588, 0.7298], ["Y", 0.5611, 0.3526, 0.8237], ["O", 0.4616, 0.9991, 0.7834], ["O", 0.6883, 0.81, 0.6669], ["O", 0.2183, 0.3327, 0.8964], ["O", 0.294, 0.0031, 0.9533], ["O", 0.3519, 0.5479, 0.701], ["O", 0.1202, 0.129, 0.4721], ["Ta", 0.0547, 0.7008, 0.7489], ["O", 0.6426, 0.5791, 0.628], ["O", 0.0156, 0.2124, 0.7899], ["O", 0.8823, 0.1048, 0.5688], ["O", 0.1953, 0.778, 0.4946], ["O", 0.7174, 0.2432, 0.5022], ["O", 0.8577, 0.8859, 0.9836], ["O", 0.6109, 0.6338, 0.4721], ["O", 0.9149, 0.3034, 0.6247], ["Ta", 0.0207, 0.5792, 0.5512], ["O", 0.4664, 0.214, 0.8584], ["O", 0.9215, 0.8215, 0.7069], ["O", 0.5816, 0.0414, 0.5767], ["O", 0.9027, 0.9031, 0.6181], ["O", 0.6361, 0.9723, 0.8484], ["O", 0.0, 0.3166, 0.9596], ["O", 0.0562, 0.5311, 0.4945], ["Ta", 0.4145, 0.973, 0.7246], ["O", 0.1468, 0.782, 0.6179], ["Y", 0.7957, 0.4228, 0.8844], ["Ta", 0.6878, 0.1636, 0.7236], ["Ta", 0.9527, 0.6963, 0.8854], ["O", 0.1143, 0.3613, 0.6811], ["O", 0.8135, 0.0627, 0.6849], ["Ta", 0.2071, 0.8085, 0.5545], ["O", 0.6165, 0.6297, 0.9783], ["O", 0.5531, 0.6687, 0.7213], ["O", 0.5749, 0.0186, 0.7072], ["O", 0.6943, 0.817, 0.5792], ["O", 0.8389, 0.8379, 0.8746], ["O", 0.2363, 0.3117, 0.7597], ["O", 0.4837, 0.2011, 0.9457], ["O", 0.1833, 0.6251, 0.7702], ["Ta", 0.9975, 0.1576, 0.8465], ["Ta", 0.088, 0.2945, 0.7396], ["O", 0.8489, 0.0931, 0.8685], ["Y", 0.8815, 0.2889, 0.5428], ["Y", 0.5442, 0.8995, 0.5346], ["O", 0.2697, 0.065, 0.7331], ["O", 0.3632, 0.8462, 0.5587], ["O", 0.0906, 0.9637, 0.6676]]}, "definitions": "The barrier for holes is the channel's valence edge less the insulator's, and that for electrons is the insulator's conduction edge less the channel's. By our own rule, the glass's valence edge passes over one filled level for every 20 anions, which in oxides usually puts it 0.2 to 0.7 eV under the highest, and with nitrogen can put it further. Its conduction edge passes over up to as many empty levels that are spread over fewer than ten atoms.", "run_times": ["r²SCAN and HSE06 on the channel's crystal in our DFT code (8 atoms): 227 s on 16 vCPUs (AMD EPYC).", "melt, quench and vibrations of the glass with PET-MAD, 6 runs (96 atoms): 1,339 to 1,531 s each on 4 vCPUs (AMD EPYC).", "r²SCAN relaxation of the glass in our DFT code, 6 runs (96 atoms): 94 to 526 s each on 16 vCPUs (AMD EPYC, Intel Xeon).", "levels of the glass in our DFT code, once with HSE06 and twice with dielectric-dependent PBE0, 6 runs (96 atoms): 187 to 313 s each on 16 vCPUs (AMD EPYC, Intel Xeon).", "melt and quench of the insulator on the channel with PET-MAD, 10 runs (218 atoms): 567 to 1,190 s each on 16 vCPUs (AMD EPYC, Intel Xeon).", "r²SCAN relaxation of the stack in our DFT code, 10 runs (218 atoms): 176 to 530 s each on 16 vCPUs (AMD EPYC, Intel Xeon)."]}